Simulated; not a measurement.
{"formula": "TiGaAl", "space_group": "I4_1/amd", "property": "orbital make-up of the electronic states", "method": {"name": "r²SCAN, with Löwdin's projections of the states", "program": "our DFT code", "known_error": "In our tests on 61 crystals, our DFT code and VASP agreed within 0.05 eV on a centre and 1 point on a share nine times in ten, but another choice of orbitals often changes a share by 10 to 60% of itself, and typically moves a centre by 0.1 eV, or by 0.3 for an early metal's d and 0.7 for a metal's p."}, "notes": ["Our DFT code projects the states on free atoms' orbitals, made orthogonal by Löwdin's method, and our own script averages over energy, so counts and shares are approximate.", "A shell's centre is the mean energy of the middle 80% of its filled states, over all its element's atoms, and its marks are the means around their 10% and 90% points. Its count includes its share of the bonds, so a formally empty shell has one too.", "Energies are from the Fermi level, and states are counted down to −17 eV. A shell may have gaps between its marks, so its centre is a mean and needn't be a level. Weight in a distant band can pull a mark far out, and the centre too.", "Densities of states are of both spins, and are converged to about 5%, except beside narrow peaks and in dips. Those at the Fermi level are averaged over about 0.1 eV, so beside a steep edge they take in its tail.", "The rest of the states lies in shells that aren't named, such as most elements' outer s, or in no orbital, as between the atoms. Most metals' empty p shells aren't projected on, so their neighbours' counts and shares take in part of that weight."], "values": {"filled_shells": {"Ti 3d": {"electrons_per_atom": 3.1, "centre_eV": -1.79, "lower_mark_eV": -4.8, "upper_mark_eV": -0.4}, "Ga 4s": {"electrons_per_atom": 1.1, "centre_eV": -6.86, "lower_mark_eV": -10.4, "upper_mark_eV": -2.5}, "Ga 4p": {"electrons_per_atom": 2.2, "centre_eV": -4.06, "lower_mark_eV": -8.6, "upper_mark_eV": -1.2}, "Al 3p": {"electrons_per_atom": 2.2, "centre_eV": -3.54, "lower_mark_eV": -7.9, "upper_mark_eV": -1.0}}, "states_at_the_fermi_level_per_eV_per_atom": 0.33, "mean_states_per_eV_per_atom_in_ranges_from_the_fermi_level": {"−1.5 to 0 eV": 0.53, "−0.3 to 0 eV": 0.39, "0 to 0.3 eV": 0.38, "0 to 1.5 eV": 0.63}, "shares_at_the_fermi_level_percent": {"Ti 3d": 71, "Ga 4p": 10, "Al 3p": 10, "Ga 4s": 3, "the rest": 5}, "states_at_the_fermi_level_per_eV_per_atom_of_its_element": {"Ti 3d": 0.7, "Ga 4s": 0.031, "Ga 4p": 0.1, "Al 3p": 0.1}}, "structure": {"origin_choice": 2, "cell": {"a": 3.938, "c": 24.096}, "sites": [["Ti", "8e", 0, 0.25, 0.2984], ["Ga", "8e", 0, 0.25, 0.1247], ["Al", "8e", 0, 0.25, 0.7874]], "relaxed_in": "r²SCAN", "starting_structure": "a calculated one from the Open Quantum Materials Database"}, "ground_state": {"method": "r²SCAN", "program": "our DFT code", "energy_above_hull_meV_per_atom": 0, "magnetic_order": "none"}, "notes_on_the_results": {"notes": ["Within 1.5 eV of the Fermi level the density of states, per eV and atom and averaged over about 0.1 eV, is highest (1.11) at the upper end of that range. Within 1.5 eV of the Fermi level it is lowest (0.33) at the Fermi level."]}, "run_times": {"this_property": ["Our DFT code, r²SCAN single point with density of states (12 atoms, 9×9×9 k-mesh, 17×17×17 k-mesh for the density of states): 26 s on 16 vCPUs (AMD EPYC)."]}}